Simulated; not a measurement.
{"material": "amorphous AlHoO₃ on monolayer MoSe₂", "family": "amorphous insulators on monolayer channels", "design": {"channel": "MoSe2", "host": "Al", "guest": "Ho", "share": 0.5, "nitrogen": 0}, "what": "band alignment of amorphous AlHoO₃ and monolayer MoSe₂, as the mean of 16 stacks", "method": "A stack is periodic, with one perfect trigonal prismatic sheet of 12 formula units between the two faces of a film of the insulator. The film was melted and quenched alone by the learned potential PET-MAD, with every mass set to 25 u, and four hydrogens on each face, which extra anions balance (two H₂O in an oxide). Restraints kept it within 21 Å, the anions apart, and each hydrogen on an anion near its face. That potential, with D3's dispersion, laid the sheet on the film and set the stack's height. Then r²SCAN+rVV10 relaxed its atoms for up to about eight steps at Γ, and r²SCAN at one other k-point lined up the sheet and the film's middle by the potentials at their atoms. The insulator's edges are medians over 6 cells of the glass alone, which PET-MAD quenched and r²SCAN relaxed. They are from PBE0 with 1/ε∞ of exact exchange, in one snapshot of PET-MAD's zero-point and 300 K vibrations. The sheet is cut from the 2H crystal, as r²SCAN+rVV10 relaxes that. Its edges are the free sheet's in HSE06, each moved as spin–orbit coupling moves r²SCAN's. The code is our DFT code, but for the crystal, the spin–orbit shifts and the glass's ε∞, which are VASP's. The optical permittivity is from r²SCAN in VASP.", "check_against_measurements": {"summary": "This method failed its check, against 20 barriers for holes by photoemission on MoS₂ and WS₂ of one or more layers. A change of insulator was 1.31 eV off (root mean square), where 0.5 was allowed and predicting no change gives 1.28. The values were 1.0 eV off, and the worst, one each of TiO₂ and ZnO, 2.5 eV. Three changes of channel on silica were 0.95 eV off, against 0.57. Six conduction edges by internal photoemission were from 0.4 eV too low to 1.4 eV too high. These figures are from before hydrogen was tethered to the anions in the melt. The channel's gap, which the barrier for electrons subtracts, is unchecked, as are the density, the permittivity and the bonds.", "properties": {}}, "known_limit": "Where our DFT code holds a lanthanide's 4f shell in the core, it uses pslibrary's PAW files with an added f projector. That projector was set by agreement with VASP, so a repeat in VASP isn't wholly independent.", "caveats": ["The barriers rest on the dipoles of the film's faces, which the potential and the assumed amount of hydrogen set, and the standard errors leave that out. The potential feels no long-range field, and nothing keeps a film unpolarised. So a stack's barriers are for the film's middle, between faces whose own can differ by 2 eV. An insulator that is grown on a sheet may meet it quite differently, and its screening of the sheet's gap isn't included.", "A stack has a gap if r²SCAN gives it over 0.3 eV at its one k-point. The others are averaged in, and the mean is unsound if they are the majority.", "The learned potential treated Ho as Y. DFT has Ho with its 4f shell in the core, so the edges leave out any 4f levels.", "By our own rule, a cell is partly crystallised if its cations' strongest Bragg peak is over half a perfect crystal's. Glassy ones have 0.15 to 0.4 of it, and some lie between.", "The hybrid's gaps of these glasses can miss those of real films by about 2 eV either way. Silica's is 9.9 eV against a measured 8.9 (Afanas'ev and Stesmans, 2000).", "The quick quench leaves defects in some films, such as molecules of water, or silicon with under four anions."], "percent_of_stacks_with_a_gap": 100.0, "channel_gap_ev": 1.799, "values": {"electron_barrier_ev": 2.494, "hole_barrier_ev": 2.077, "insulator_gap_ev": 6.37, "density_g_cm3": 6.046, "optical_permittivity": 3.225}, "standard_errors_of_sampling": {"electron_barrier_ev": 0.104, "hole_barrier_ev": 0.113, "insulator_gap_ev": 0.052, "density_g_cm3": 0.038, "optical_permittivity": 0.014}, "standard_deviation_between_stacks_ev": 0.384, "with_the_glass_edges_from": {"r2scan": {"electron_barrier_ev": 1.782, "hole_barrier_ev": 0.762}, "hse06": {"electron_barrier_ev": 2.07, "hole_barrier_ev": 1.5}, "dielectric_dependent_pbe0_at_rest": {"electron_barrier_ev": 2.595, "hole_barrier_ev": 2.291}}, "partly_crystallised_but_counted_with_the_rest": {"stacks": "0 of 16", "cells_of_the_glass": "0 of 6"}, "estimate_for_four_sheets": {"how": "No such stack was calculated. Four free sheets' edges are placed by the potentials at their outermost sheet's atoms, in the monolayer's line-up. They are from a 6×6 k-mesh, which can widen the gap by about 0.1 eV.", "electron_barrier_ev": 2.533, "hole_barrier_ev": 2.298, "channel_gap_ev": 1.539}, "definitions": "The barrier for holes is the channel's valence edge less the insulator's, and that for electrons is the insulator's conduction edge less the channel's. By our own rule, the glass's valence edge passes over one filled level for every 20 anions, which in oxides usually puts it 0.2 to 0.7 eV under the highest, and with nitrogen can put it further. Its conduction edge passes over up to as many empty levels that are spread over fewer than ten atoms.", "run_times": ["r²SCAN and HSE06 on the channel in our DFT code, 2 runs (3 to 12 atoms): 10 to 58 s each on 16 vCPUs (AMD EPYC).", "melt, quench and vibrations of the glass with PET-MAD, 6 runs (110 atoms): 1,949 to 2,790 s each on 4 vCPUs (AMD EPYC).", "r²SCAN relaxation of the glass in our DFT code, 6 runs (110 atoms): 90 to 721 s each on 16 vCPUs (AMD EPYC, Intel Xeon).", "levels of the glass in our DFT code, once with HSE06 and twice with dielectric-dependent PBE0, 6 runs (110 atoms): 188 to 344 s each on 16 vCPUs (AMD EPYC).", "melt and quench of the film with PET-MAD, 16 runs (142 atoms): 1,710 to 2,737 s each on 4 vCPUs (AMD EPYC).", "relaxation of the sheet on the film with PET-MAD and D3, 16 runs (178 atoms): 414 to 959 s each on 4 vCPUs (AMD EPYC).", "r²SCAN+rVV10 relaxation of the stack in our DFT code, 16 runs (178 atoms): 90 to 227 s each on 16 vCPUs (AMD EPYC, Intel Xeon)."]}